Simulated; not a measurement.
{"material": "amorphous SiO₂/largely crystalline HfO₂ with an oxide layer of 50% Ta and 50% Y", "family": "dipole layers between amorphous silica and largely crystalline hafnia", "design": {"dopant": "Y", "codopant": "Ta", "share": 50}, "added_cations_1e14_per_cm2": {"Ta": 3.63, "Y": 3.63}, "method": "Learned potentials made this structure. NEP89 quenched the two films, and PET-MAD relaxed them, and then, with every mass set to 25 u, melted the middle of the stack at 5000 K, held it at 3200 K for 4.5 ps, cooled it to 1400 K in 9 ps and then to 100 K, and relaxed it. r²SCAN at 500 eV (PAW, Γ point, dipole correction) then relaxed it for up to 12 steps, towards 0.12 eV/Å. Atoms tagged 0 stayed where the potentials put them, and those tagged 2 moved as one body. The undoped stacks' and crystalline oxides' values were calculated beforehand in the DFT code, with the same PAW files. A threshold shift is the vacuum step of a blank, which is the same stack with a layer of HfO₂, less this stack's.", "check_against_measurements": "This method missed its check: for six elements, differences between mean shifts were 0.32 V off, where 0.25 was allowed and predicting no change gives 0.44. That supports a large change's direction, and not its size. The other quantities are unchecked. Measured with Y alone, in other stacks: −0.14 V for 0.1 nm of its oxide, and −0.22 V for 0.7 nm (Zheng et al., IEEE Transactions on Electron Devices, 2022).", "limits": "There is no silicon channel, gate metal or fixed charge, and the layer was put at the interface by hand. The potentials have no explicit long-range electrostatics. PET-MAD's energies favour large dipoles more than r²SCAN's do, so it probably exaggerates differences between layers. The slab's free faces can set its gap. The melt's height is fixed by an assumed volume for each oxide, which the added thickness mostly repeats.", "note": "This is one small glass. Its step scatters from glass to glass by 0.6 to 1.2 V, depending on the layer, so only the mean of many is a prediction. A state's shares are as the DFT code divides it among the atoms, and another division would give other shares.", "zero_of_the_shifts": "The blank only adds HfO₂ to HfO₂, which should shift nothing, yet its vacuum step lies 0.26 ± 0.05 V from that of the stack with no layer, for an unknown cause. So the zero of these shifts is unsure by about that much, and those from the blank were mostly more negative than the measured ones. This layer's mean shift is negative from the blank and positive from the stack with no layer, so the calculation doesn't show which way it moves a threshold.", "threshold_shift_of_all_cells_V": {"mean": -0.255, "standard_error": 0.076, "cells": 125, "mean_from_the_stack_with_no_layer": 0.014}, "r2SCAN": {"vacuum_step_hafnia_less_silica_eV": -0.961, "slab_gap_eV": 3.59, "highest_filled_state_shares": {"O": 0.95, "Si": 0.0, "Hf": 0.04, "Ta": 0.0, "Y": 0.01}, "lowest_empty_state_shares": {"O": 0.34, "Si": 0.04, "Hf": 0.0, "Ta": 0.6, "Y": 0.02}, "threshold_shift_V": -0.983, "largest_force_left_eV_per_angstrom": 0.068, "dopants": {"Ta": {"effective_coordination_number": 4.98, "oxygen_bond_angstrom": 1.932, "share_of_its_oxygens_on_Si": 0.43, "share_of_its_oxygens_on_Hf": 0.33}, "Y": {"effective_coordination_number": 4.67, "oxygen_bond_angstrom": 2.216, "share_of_its_oxygens_on_Si": 0.21, "share_of_its_oxygens_on_Hf": 0.63}}, "Si_O_Si_bridges": 40, "oxygens_on_one_Si": 16, "O_O_bonds": 0}, "structure_from_the_learned_potentials": {"cell_angstrom": [10.5, 10.5, 30.0], "elements": "O O O O O Si Si O Si Si Si Si O O O O O O Si O O O Si O Si Si O Si Si O O O O O O Si O O O O Si O O O O Si Si Si O O O Si Si Si O O O O O O O Si O O O Si O O Si Si O O Hf Hf O Hf Hf O Hf O O O O O Hf O O O O Hf O O Hf Hf Hf Hf Hf O Hf O O Hf Hf O O O O O O O O Hf O O Hf O Hf O O O O O Hf O O Hf O O O O O Hf O O O O Hf O Hf O O O Hf O O O O O Ta O O O O Ta O Y O Y O Y Ta O Y Ta O O O O", "tags": "111000101010110100111100010011000101110011101011010100111101110001110000212121122211121111122121111122212111222222222221211111122122211121121222111111111111111111111111", "positions_angstrom": [[7.802, 0.535, 10.45], [1.49, 7.748, 10.16], [8.132, 7.575, 12.311], [3.056, 2.138, 5.508], [9.836, 2.84, 7.801], [6.588, 8.017, 8.758], [9.568, 6.784, 12.441], [6.633, 6.939, 7.554], [2.918, 8.246, 9.601], [5.746, 5.693, 7.066], [8.036, 4.46, 13.038], [9.728, 3.36, 6.246], [9.931, 9.621, 10.438], [3.796, 1.582, 11.936], [7.892, 8.933, 8.603], [2.106, 1.097, 14.118], [4.562, 0.267, 6.675], [6.863, 2.815, 7.741], [6.813, 6.8, 11.715], [9.76, 0.737, 12.469], [4.049, 4.159, 12.05], [6.566, 7.278, 10.185], [1.737, 2.535, 6.342], [1.404, 1.349, 7.418], [3.181, 6.99, 6.921], [0.877, 6.23, 10.187], [0.522, 5.616, 8.75], [4.098, 9.515, 7.542], [6.05, 10.297, 14.208], [3.217, 8.357, 13.342], [2.936, 9.624, 8.694], [5.341, 8.984, 8.431], [10.031, 4.957, 6.372], [1.65, 0.276, 11.751], [1.696, 6.51, 6.52], [0.175, 0.4, 11.138], [3.93, 8.486, 10.84], [2.142, 5.568, 13.465], [3.284, 7.019, 8.556], [5.412, 4.876, 8.427], [5.684, 0.509, 19.947], [0.338, 1.575, 9.991], [5.465, 7.178, 12.526], [1.871, 3.975, 7.11], [1.712, 3.051, 12.425], [6.883, 3.196, 6.146], [2.443, 4.525, 12.276], [2.313, 1.538, 12.562], [3.531, 8.483, 6.419], [2.173, 2.094, 17.197], [0.426, 2.668, 5.386], [4.5, 8.464, 12.346], [5.512, 3.273, 8.541], [0.095, 1.511, 8.373], [9.958, 6.348, 10.933], [9.312, 5.439, 13.31], [1.913, 5.223, 10.907], [0.272, 7.585, 13.123], [6.562, 4.777, 6.017], [6.173, 2.282, 12.322], [8.841, 10.061, 16.394], [8.707, 10.058, 9.428], [9.449, 0.382, 8.276], [4.343, 6.039, 6.341], [8.344, 2.953, 5.538], [4.812, 2.796, 11.599], [5.329, 2.849, 10.067], [5.377, 9.745, 12.806], [0.892, 5.282, 7.212], [4.426, 1.811, 6.299], [4.299, 2.592, 7.722], [5.72, 2.302, 5.451], [7.392, 1.812, 24.184], [0.38, 2.61, 20.61], [2.139, 0.669, 24.603], [0.456, 8.118, 20.457], [3.891, 1.819, 24.184], [5.674, 9.567, 20.726], [9.17, 0.082, 19.175], [2.136, 5.922, 24.611], [0.388, 3.072, 22.605], [9.139, 8.362, 24.553], [9.166, 6.914, 20.749], [5.676, 1.707, 21.082], [3.876, 2.765, 20.482], [5.644, 0.668, 24.607], [3.03, 6.716, 15.696], [0.399, 6.554, 18.985], [0.387, 9.523, 18.986], [7.406, 2.77, 20.501], [9.104, 9.468, 20.926], [0.386, 5.598, 22.797], [3.887, 7.072, 24.181], [3.392, 1.48, 15.61], [9.14, 9.73, 23.075], [5.634, 5.384, 19.178], [7.482, 7.932, 20.356], [5.605, 6.984, 20.517], [9.25, 5.367, 19.283], [3.43, 8.984, 18.838], [9.137, 5.92, 24.614], [0.388, 1.815, 24.184], [5.64, 9.733, 23.078], [8.213, 8.863, 18.66], [5.639, 5.924, 24.611], [0.472, 3.983, 19.217], [7.493, 6.336, 18.932], [2.134, 9.382, 21.014], [7.391, 0.347, 22.786], [5.638, 3.111, 24.558], [9.14, 3.107, 24.567], [2.138, 9.736, 23.075], [2.136, 8.364, 24.547], [0.388, 8.324, 22.594], [7.39, 7.069, 24.183], [0.388, 0.35, 22.789], [9.138, 4.479, 23.092], [7.398, 3.07, 22.605], [5.635, 8.365, 24.553], [2.155, 6.852, 20.733], [3.89, 8.324, 22.595], [9.058, 4.158, 20.927], [2.085, 5.371, 19.306], [6.285, 9.099, 15.269], [7.22, 3.866, 18.86], [3.62, 4.918, 16.582], [5.538, 5.326, 17.064], [7.394, 8.319, 22.597], [3.888, 5.597, 22.798], [2.253, 4.172, 20.982], [3.892, 0.35, 22.791], [5.639, 4.485, 23.089], [2.141, 3.11, 24.559], [8.16, 7.034, 16.153], [2.111, 1.676, 20.409], [10.355, 2.183, 15.723], [0.387, 7.071, 24.181], [5.61, 4.211, 20.907], [3.773, 8.015, 20.466], [9.138, 0.664, 24.605], [9.133, 1.593, 20.661], [7.391, 5.596, 22.797], [2.136, 4.483, 23.088], [3.891, 3.072, 22.602], [7.121, 0.866, 19.248], [7.541, 0.386, 13.734], [8.624, 3.108, 12.294], [7.089, 5.214, 11.91], [0.452, 3.07, 17.236], [3.879, 3.984, 18.852], [3.218, 10.278, 16.6], [10.451, 1.635, 18.501], [1.726, 4.684, 17.218], [7.567, 8.645, 16.75], [1.108, 8.832, 15.188], [7.569, 4.941, 16.366], [3.748, 6.448, 18.634], [4.086, 8.352, 16.931], [9.447, 4.395, 17.326], [10.28, 0.163, 14.869], [7.839, 1.416, 12.155], [4.363, 1.045, 19.181], [2.245, 0.264, 18.642], [1.879, 7.438, 14.247], [3.84, 3.445, 15.408], [7.332, 4.158, 14.42], [5.997, 8.401, 17.761], [5.153, 0.942, 14.842]]}, "structure_after_r2SCAN": {"cell_angstrom": [10.5, 10.5, 30.0], "elements": "O O O O O Si Si O Si Si Si Si O O O O O O Si O O O Si O Si Si O Si Si O O O O O O Si O O O O Si O O O O Si Si Si O O O Si Si Si O O O O O O O Si O O O Si O O Si Si O O Hf Hf O Hf Hf O Hf O O O O O Hf O O O O Hf O O Hf Hf Hf Hf Hf O Hf O O Hf Hf O O O O O O O O Hf O O Hf O Hf O O O O O Hf O O Hf O O O O O Hf O O O O Hf O Hf O O O Hf O O O O O Ta O O O O Ta O Y O Y O Y Ta O Y Ta O O O O", "tags": "111000101010110100111100010011000101110011101011010100111101110001110000212121122211121111122121111122212111222222222221211111122122211121121222111111111111111111111111", "positions_angstrom": [[7.836, 0.475, 10.452], [1.542, 7.686, 10.216], [8.173, 7.504, 12.277], [3.056, 2.138, 5.508], [9.836, 2.84, 7.801], [6.588, 8.017, 8.758], [9.599, 6.707, 12.475], [6.633, 6.939, 7.554], [2.933, 8.239, 9.613], [5.746, 5.693, 7.066], [8.072, 4.362, 12.966], [9.728, 3.36, 6.246], [9.985, 9.571, 10.378], [3.871, 1.482, 11.87], [7.892, 8.933, 8.603], [2.191, 0.923, 14.013], [4.562, 0.267, 6.675], [6.863, 2.815, 7.741], [6.853, 6.734, 11.684], [9.835, 0.665, 12.427], [4.098, 4.066, 12.058], [6.588, 7.256, 10.171], [1.737, 2.535, 6.342], [1.404, 1.349, 7.418], [3.181, 6.99, 6.921], [0.949, 6.156, 10.199], [0.522, 5.616, 8.75], [4.098, 9.515, 7.542], [6.136, 10.206, 14.163], [3.269, 8.24, 13.34], [2.936, 9.624, 8.694], [5.341, 8.984, 8.431], [10.031, 4.957, 6.372], [1.72, 0.183, 11.63], [1.696, 6.51, 6.52], [0.226, 0.345, 11.087], [3.973, 8.459, 10.83], [2.097, 5.478, 13.349], [3.284, 7.019, 8.556], [5.412, 4.876, 8.427], [5.716, 0.255, 19.775], [0.354, 1.558, 9.981], [5.502, 7.092, 12.5], [1.871, 3.975, 7.11], [1.77, 2.932, 12.355], [6.883, 3.196, 6.146], [2.483, 4.411, 12.204], [2.382, 1.422, 12.48], [3.531, 8.483, 6.419], [2.21, 1.886, 17.044], [0.426, 2.668, 5.386], [4.539, 8.383, 12.335], [5.512, 3.273, 8.541], [0.095, 1.511, 8.373], [10.066, 6.228, 11.007], [9.301, 5.368, 13.336], [2.012, 5.097, 10.803], [0.236, 7.565, 13.2], [6.562, 4.777, 6.017], [6.241, 2.204, 12.297], [8.9, 9.88, 16.411], [8.735, 10.028, 9.417], [9.449, 0.382, 8.276], [4.343, 6.039, 6.341], [8.344, 2.953, 5.538], [4.874, 2.719, 11.589], [5.369, 2.819, 10.056], [5.423, 9.664, 12.779], [0.892, 5.282, 7.212], [4.426, 1.811, 6.299], [4.299, 2.592, 7.722], [5.72, 2.302, 5.451], [7.432, 1.543, 24.011], [0.402, 2.347, 20.441], [2.179, 0.4, 24.43], [0.483, 7.885, 20.293], [3.932, 1.55, 24.01], [5.702, 9.312, 20.55], [9.208, -0.174, 18.957], [2.176, 5.653, 24.438], [0.429, 2.803, 22.432], [9.179, 8.093, 24.38], [9.211, 6.635, 20.609], [5.721, 1.439, 20.92], [3.918, 2.517, 20.308], [5.684, 0.399, 24.434], [3.063, 6.511, 15.615], [0.436, 6.325, 18.83], [0.426, 9.291, 18.82], [7.448, 2.496, 20.325], [9.144, 9.2, 20.746], [0.427, 5.328, 22.623], [3.927, 6.803, 24.008], [3.465, 1.314, 15.503], [9.18, 9.461, 22.901], [5.675, 5.14, 19.039], [7.53, 7.66, 20.228], [5.652, 6.724, 20.374], [9.302, 5.126, 19.144], [3.437, 8.726, 18.664], [9.177, 5.651, 24.441], [0.428, 1.546, 24.011], [5.681, 9.464, 22.905], [8.268, 8.569, 18.532], [5.679, 5.655, 24.437], [0.513, 3.746, 19.067], [7.536, 6.068, 18.786], [2.172, 9.132, 20.833], [7.432, 0.078, 22.613], [5.679, 2.841, 24.385], [9.18, 2.838, 24.393], [2.178, 9.467, 22.902], [2.176, 8.094, 24.374], [0.428, 8.054, 22.421], [7.43, 6.8, 24.01], [0.428, 0.081, 22.615], [9.179, 4.21, 22.918], [7.439, 2.801, 22.432], [5.675, 8.095, 24.38], [2.179, 6.606, 20.593], [3.93, 8.055, 22.422], [9.098, 3.874, 20.758], [2.116, 5.142, 19.173], [6.361, 8.976, 15.183], [7.256, 3.595, 18.688], [3.661, 4.686, 16.487], [5.578, 5.121, 16.926], [7.434, 8.05, 22.424], [3.928, 5.327, 22.625], [2.314, 3.92, 20.811], [3.933, 0.081, 22.618], [5.679, 4.215, 22.915], [2.181, 2.841, 24.385], [8.178, 6.824, 16.007], [2.143, 1.441, 20.224], [10.378, 1.975, 15.566], [0.427, 6.802, 24.007], [5.638, 3.939, 20.731], [3.804, 7.753, 20.294], [9.178, 0.394, 24.431], [9.17, 1.314, 20.467], [7.431, 5.327, 22.624], [2.176, 4.214, 22.914], [3.931, 2.803, 22.428], [7.146, 0.6, 19.059], [7.633, 0.273, 13.695], [8.71, 3.053, 12.191], [7.14, 5.147, 11.845], [0.49, 2.863, 17.086], [3.917, 3.733, 18.654], [3.364, 10.108, 16.469], [10.477, 1.415, 18.318], [1.748, 4.47, 17.072], [7.61, 8.419, 16.659], [1.225, 8.689, 15.233], [7.6, 4.711, 16.262], [3.798, 6.204, 18.546], [4.147, 8.161, 16.776], [9.499, 4.194, 17.17], [10.296, -0.047, 14.812], [7.915, 1.358, 12.142], [4.398, 0.809, 19.015], [2.283, 0.023, 18.482], [1.921, 7.301, 14.233], [3.847, 3.289, 15.234], [7.343, 3.953, 14.306], [6.042, 8.149, 17.644], [5.287, 0.875, 14.808]]}, "run_times": ["melt and quench of 2 cells with the learned potential PET-MAD, 64 runs (168 atoms): 2,266 to 6,217 s each on 4 vCPUs (AMD EPYC, Intel Xeon).", "r²SCAN relaxation, 128 runs (168 atoms): 132 to 744 s each on 16 vCPUs (AMD EPYC, Intel Xeon).", "HSE06 single point, 4 runs (168 atoms): 416 to 631 s each on 16 vCPUs (AMD EPYC)."]}